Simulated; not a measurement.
{"formula": "MgZn2IrO6", "space_group": "R3", "property": "relaxed structure and formation energy", "method": {"name": "r²SCAN", "program": "dft", "known_error": "On oxides and halides in our tests, it missed measured formation enthalpies by 0.07 eV per atom and volumes by 1% on average. Its competing phases and elements may have used any of our builds. Put on one zero, their energies agreed within 0.13 meV per atom in nine of ten, but about one magnetic run in fifty ended in another state."}, "notes": ["A learned potential took the relaxation's first steps, and DFT finished it. No distortion of lower symmetry was looked for, except any that an order of spins or orbitals brings, so the crystal may be unstable against one.", "The values with spin–orbit coupling rest on a further run, with no atom moved and the spins started along c. All the others leave it out.", "The hull is built from a list of measured and predicted phases of these elements, in the same method. Most of those were relaxed by a learned potential and then loosely by DFT, which in a few left the potential's cell as it was.", "In our tests the cohesive energies of 22 transition metals missed by 0.4 eV per atom on average, and a compound carries its elements' errors in proportion.", "A label such as Zn1 counts that element's sites, in the structure's order.", "The formation energy is relative to hcp Mg, hcp Zn, fcc Ir and O₂ molecules.", "Our list of phases has no other structure of this formula, so none was compared.", "Its gap is called direct or indirect in the zone of the magnetic cell, which is twice as large as the crystal's primitive cell and folds its bands.", "With spin–orbit coupling a gap in r²SCAN is usually too narrow, so it needn't be nearer the real one than the gap without.", "The magnetic orders were compared without spin–orbit coupling, which is strong on Ir, and can change which is lowest.", "r²SCAN can choose the wrong magnetic order, or give one to a crystal that really has none."], "caution": "Some of these results are doubtful; see the notes after them.", "values": {"formation_energy_eV_per_atom": -1.507, "energy_above_hull_meV_per_atom": 53, "cohesive_energy_eV_per_atom": 4.39, "band_gap_eV": 0.42, "gap_is_direct": false, "least_direct_gap_eV": 0.55, "density_g_per_cm3": 7.02, "volume_Å3_per_atom": 10.48, "magnetic_order": "antiferromagnetic", "net_moment_μB_per_formula_unit": 0.0, "formation_energy_with_spin_orbit_eV_per_atom": -1.516, "band_gap_with_spin_orbit_eV": 0.31, "dimensions_of_bonding": 3, "is_polar": true, "nearest_neighbours_Å": {"Ir–O": 1.92, "Zn–O": 1.95, "Mg–O": 2.04}, "neighbours": {"Mg": "6 O (3 at 2.04 and 3 at 2.12 Å) [MgO₆ octahedron, angles 85 to 98°]", "Zn1": "6 O (3 at 1.95 and 3 at 2.36 Å) [ZnO₆ octahedron, uneven bonds, angles 74 to 113°]", "Zn2": "6 O (3 at 1.99 and 3 at 2.29 Å) [ZnO₆ octahedron, uneven bonds, angles 71 to 111°]", "Ir": "6 O (3 at 1.92 and 3 at 1.95 Å) [IrO₆ octahedron, angles 85 to 95°]", "O1": "1 Ir at 1.95 Å, 2 Zn at 1.95 and 2.29 Å and 1 Mg at 2.04 Å", "O2": "1 Ir at 1.92 Å, 2 Zn at 1.99 and 2.36 Å and 1 Mg at 2.12 Å"}, "shortest_distances_of_other_pairs_Å": {"Zn–Ir": 2.91, "Mg–Zn": 3.02, "Mg–Ir": 3.71, "Zn–Zn": 3.72}, "lowest_mixture_of_other_formulas": [{"formula": "MgIr2O6", "space_group": "P4_2/mnm", "share_of_atoms": 0.45, "formation_energy_eV_per_atom": -1.348, "structure_is_by_analogy": true}, {"formula": "ZnO", "space_group": "P6_3mc", "share_of_atoms": 0.4, "formation_energy_eV_per_atom": -1.636, "structure_is_from": "the Materials Project"}, {"formula": "MgO", "space_group": "Fm-3m", "share_of_atoms": 0.1, "formation_energy_eV_per_atom": -2.973, "structure_is_from": "the Materials Project"}, {"formula": "O2", "space_group": "C2/m", "share_of_atoms": 0.05, "formation_energy_eV_per_atom": -0.028, "structure_is_from": "the Materials Project"}], "energy_above_that_mixture_meV_per_atom": 53}, "structure": {"cell": {"a": 5.157, "c": 13.647}, "sites": [["Mg", "3a", 0, 0, 0], ["Zn", "3a", 0, 0, 0.2212], ["Zn", "3a", 0, 0, 0.718], ["Ir", "3a", 0, 0, 0.5046], ["O", "9b", 0.0148, 0.7121, 0.5932], ["O", "9b", 0.0348, 0.3361, 0.0973]], "relaxed_in": "r²SCAN", "before_relaxation": {"source": "a calculated one from the Alexandria database", "space_group": "R3", "cell": {"a": 5.237, "c": 13.764}, "sites": [["Mg", "3a", 0, 0, 0], ["Zn", "3a", 0, 0, 0.2209], ["Zn", "3a", 0, 0, 0.7228], ["Ir", "3a", 0, 0, 0.5049], ["O", "9b", 0.0179, 0.7118, 0.5913], ["O", "9b", 0.037, 0.337, 0.0956]]}}, "notes_on_the_results": {"notes": ["Through its 6 O, Mg shares a face with 1 Zn, edges with 3 Zn, and corners with 3 Zn and 6 Ir. Through its 6 O, Zn1 shares a face with 1 Mg, edges with 3 Ir, and corners with 3 Mg and 6 Zn (Zn–O–Zn 120 to 123°). Through its 6 O, Zn2 shares a face with 1 Ir, edges with 3 Mg, and corners with 6 Zn (Zn–O–Zn 120 to 123°) and 3 Ir. Through its 6 O, Ir shares a face with 1 Zn, edges with 3 Zn, and corners with 6 Mg and 3 Zn.", "The magnetic order is undecided, since the states that were compared may fill their orbitals differently.", "Without a U, the gap in r²SCAN of a compound with moments on an open d shell can be several times too narrow."]}, "run_times": {"relaxation_and_ground_state": ["The learned potential PET-MAD, first guess at the structure, which DFT may not use (10 atoms): 14 s on 4 vCPUs (AMD EPYC).", "r²SCAN single point, 6 runs: from 10 s (10 atoms, 5×5×5 k-mesh, light settings) to 39 s (10 atoms, 7×7×7 k-mesh, spin-polarised) on 4 vCPUs (Intel Xeon), summing to 2.0 min.", "r²SCAN single point, 4 runs (spin-polarised): from 13 s (20 atoms, 64 k-points, light settings) to 39 s (20 atoms, 192 k-points) on 16 vCPUs (Intel Xeon), summing to 86 s.", "r²SCAN relaxation, 2 runs (spin-polarised): 24 s (10 atoms, 6×6×6 k-mesh, 7 steps) and 37 s (20 atoms, 90 k-points, 6 steps) on 16 vCPUs (Intel Xeon).", "r²SCAN single point with band energies, 3 runs (20 atoms, spin-polarised): from 18 s (60 k-points, bands at 11 k-points) to 2.5 min (192 k-points, bands at 305 k-points) on 16 vCPUs (Intel Xeon), summing to 3.5 min.", "r²SCAN+SOC single point with band energies, 2 runs (20 atoms, 60 k-points): 40 s (bands at 11 k-points) and 74 s (with a search for the band edges over many further k-points) on 16 vCPUs (Intel Xeon).", "Together these used 2.2 vCPU-hours."]}}